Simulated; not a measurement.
{"subject": "Diffusion of one Cr adatom at a B step (with a triangular microfacet) of Re(0001)", "series": ["Adatoms at a B step (with a triangular microfacet) of Re(0001), in which the adatom changes", "Cr adatoms at a B step (with a triangular microfacet) of metals' close-packed faces, in which the substrate's metal changes"], "substrate": "The cell has Re₁₀₈ and one adatom, in 8.25 × 19.58 Å at 90°, and is 25.1 Å high. It was cut from the hcp crystal (a = 2.752 Å in r²SCAN+rVV10, and r²SCAN+rVV10's c/a of 1.618), with close-packed rows along x, and its lowest 54 atoms are held. The slab is the vicinal (1 0 -1 8) face, whose straight steps have no kinks and lie only four or five rows apart. The clean slab was relaxed in each semilocal method, also from one random shake, which found nothing lower by over 0.02 eV. No other reconstruction was tried, whatever the real face does.", "method": {"r²SCAN+rVV10": "Plane-wave PAW in the DFT code, with a cutoff of 510 eV (the middle of a smooth one), 4 × 2 k-points shifted off Γ, Gaussian smearing of 0.15 eV extrapolated to zero, and a dipole correction. Spin is collinear, with a free moment. Each site and saddle is converged to 0.03 eV/Å on DFT's own forces, and each saddle's DFT curvature along its path is negative or nearly zero, unless a doubt says otherwise. Forces had an SCF tolerance of 1e-6 eV an atom, which is looser than the default. Each energy had the default, and the program's search for lower electronic states.", "PBEsol": "Converged in the same way at its own lattice constant (-0.0%), with a cutoff of 420 eV. r²SCAN+rVV10's points didn't give its barriers, so it had a search of its own, from those paths.", "RPBE": "Converged in the same way at its own lattice constant (+1.2%), with a cutoff of 420 eV. Its points began at r²SCAN+rVV10's, and it had no search of its own for other sites or paths.", "search": "The learned potential PET-OMat-S v1.0.0 and then PET-OMAD-S v1.0.0, corrected to this case's 188 r²SCAN+rVV10 points, proposed the structures. From 17 unlike places it found 8 sites and traced 4 paths between sites, and 2 exchanges with one surface atom, of which DFT followed the lowest if it came within about 0.6 eV of the hops. Every energy here is DFT's, but which sites a saddle joins, and the stability of each point in other directions, rest on that corrected potential. An exchange that DFT didn't follow can still end far below the adatom's lowest site.", "left_out": "The energies have no zero-point or thermal part, and no spin–orbit coupling. The cell is neutral, and the surface has no defects but those named."}, "known_errors": ["Against 5 measured barriers along steps, r²SCAN+rVV10's median error is 35% (0.27 eV), and against 10 measured Ehrlich–Schwoebel barriers it is 0.15 eV (120% of their mean size), with 0.68 eV the worst. PBEsol's are 39% and 136%, and RPBE's 30% and 98%. Always guessing the median measured value would err by 18% and 0.05 eV (44%), so both miss our marks. It was noticed afterwards that one measured descent probably counts from a trap at the step's brink. Counted so, r²SCAN+rVV10's median error falls to 0.10 eV (85%), which still misses. Real steps have kinks, at which descent can be easier. On flat faces, mostly of metals, r²SCAN+rVV10's barriers have a median error of 26% against 87 measurements, which misses our mark of 20%.", "Against 26 measured adsorption energies of metal atoms, nearly all on metals, r²SCAN+rVV10's median error is 26% (0.53 eV; always guessing the measured median gives 15%), and it binds too strongly in 21. That misses our mark of 10%.", "A harder search from other starts, begun on another potential, was made for 7 random cases of this sort (1 slower one had not ended, and may do worse). It changed none of 27 barriers by over 0.03 eV, and 1 more had a value in only one of the searches. Rearranged structures are only met by chance, and it met one over 0.1 eV below the usual search's lowest in none of those cases.", "In 4 random cases at steps, one more layer with a finer k-mesh and more vacuum changed barriers by a mean of 0.02 eV (4% of their mean size) and at most 0.05 eV, and adsorption energies by a mean of 0.01 eV (1% or less of their mean size) and at most 0.01 eV. It changed one case's Ehrlich–Schwoebel barriers by more, from +0.09 to -0.06 eV by a hop, and from -0.07 to -0.16 by exchange. Wider terraces weren't tried. "], "meanings": "An adsorption energy is from the clean slab and the free atom, and is negative where the atom binds. The terrace's hop runs along the step, between the first and second rows behind the edge's own. A barrier for descending counts from the lowest site at the brink, or from the terrace's if the brink has none. An Ehrlich–Schwoebel barrier is the descent's saddle less that of the terrace's hop. In an exchange the adatom takes the place of an atom of the edge, and pushes it out to the step's foot. Exchange on the terrace and along the foot isn't covered, though on some (100) faces it is the terrace's easier move.", "energies_eV": {"barrier for hopping on the terrace": {"r²SCAN+rVV10": 0.081, "PBEsol": 0.226, "RPBE": 0.091}, "barrier for hopping along the step's foot": {"r²SCAN+rVV10": 0.191, "PBEsol": 0.117, "RPBE": 0.148}, "barrier for descending by a hop": {"r²SCAN+rVV10": 0.449, "PBEsol": 0.732, "RPBE": 0.397}, "Ehrlich–Schwoebel barrier, by a hop": {"r²SCAN+rVV10": 0.444, "PBEsol": 0.505, "RPBE": 0.38}, "barrier for descending by exchange": {"PBEsol": 0.926}, "Ehrlich–Schwoebel barrier, by exchange": {"PBEsol": 0.699}, "energy at the step's foot, from the terrace": {"r²SCAN+rVV10": -0.541, "PBEsol": -0.631, "RPBE": -0.48}, "adsorption energy at the step's foot": {"r²SCAN+rVV10": -3.486, "PBEsol": -4.051, "RPBE": -3.048}}, "agreement_between_methods": ["The barrier for hopping along the step's foot spans 0.074 eV among these 3 methods, or 49% of their mean size.", "The adsorption energy at the step's foot spans 1.003 eV among these 3 methods, or 28% of their mean size.", "They agree on the sign of each energy that more than one of them gives."], "rates_per_second": {"about": "At 25, 100, 250 and 400 °C, for crossing one copy of that saddle from the site that its barrier counts from, by transition-state theory with no tunnelling or recrossing. Every method takes r²SCAN+rVV10's prefactors, which treat the adatom alone, on a held slab, as a quantum harmonic oscillator. The prefactors haven't been checked against measurements, and an error of 0.1 eV in a barrier changes a rate 49-fold at 25 °C and 5.6-fold at 400 °C.", "hopping on the terrace": {"prefactor": "1.7e12, 1.7e12, 1.7e12, 1.7e12 (from vibrations of 2.3, 2.3 and 5.1 THz at the site, and 3.0 and 5.2 THz across the saddle)", "note": "The barrier is under 3 kT from 100 °C in r²SCAN+rVV10 and RPBE. The motion is then no longer by separate hops, and the rate is only a scale.", "r²SCAN+rVV10": "7.4e10, 1.4e11, 2.9e11, 4.3e11", "PBEsol": "2.6e8, 1.5e9, 1.2e10, 3.5e10", "RPBE": "5.0e10, 1.0e11, 2.3e11, 3.6e11", "fastest_over_slowest": "2.8e2, 91, 25, 12"}, "hopping along the step's foot": {"prefactor": "1.2e12, 1.2e12, 1.2e12, 1.2e12 (from vibrations of 1.8, 3.3 and 5.0 THz at the site, and 4.7 and 5.2 THz across the saddle)", "note": "The barrier is under 3 kT from 250 °C in PBEsol, and from 400 °C in RPBE. The motion is then no longer by separate hops, and the rate is only a scale.", "r²SCAN+rVV10": "7.1e8, 3.2e9, 1.8e10, 4.5e10", "PBEsol": "1.3e10, 3.2e10, 9.1e10, 1.6e11", "RPBE": "3.8e9, 1.2e10, 4.6e10, 9.5e10", "fastest_over_slowest": "18, 10, 5.2, 3.6"}, "descending by a hop": {"prefactor": "1.1e12, 1.1e12, 1.1e12, 1.1e12 (from vibrations of 1.1, 3.0 and 5.2 THz at the site, and 3.0 and 5.0 THz across the saddle)", "r²SCAN+rVV10": "2.8e4, 9.5e5, 5.2e7, 4.8e8", "PBEsol": "4.7e-1, 1.4e2, 9.7e4, 3.6e6", "RPBE": "2.1e5, 4.8e6, 1.6e8, 1.2e9", "fastest_over_slowest": "4.6e5, 3.3e4, 1.7e3, 3.2e2"}, "descending by exchange": {"prefactor": "1.7e12, 1.7e12, 1.7e12, 1.7e12 (assumed to be that for hopping on the terrace, so these rates may be tenfold off or more)", "PBEsol": "3.9e-4, 5.4e-1, 2.1e3, 2.0e5"}}, "sites_and_saddles_in_r²SCAN+rVV10": {"terrace site": {"nearest_neighbours_A": "1 Re at 2.64, 1 Re at 2.66, 1 Re at 2.67", "distance_beyond_the_edge's_row_A": -3.86, "height_over_the_edge's_row_A": 2.19, "most_displaced_atom_of_the_slab": "Re, by 0.07 Å", "adatom's_Bader_charge_e": 0.52, "adatom's_Hirshfeld_moment_muB": 4.2, "cell's_moment_muB": 4.05, "change_in_the_work_function_eV": -0.46, "atoms_around_the_adatom_A": "Cr 0.00 0.00 0.00; Re 0.00 2.05 -1.67; Re 1.41 -0.30 -2.24; Re -1.41 -0.30 -2.24; Re 0.00 -2.58 -2.77; Re 2.74 2.00 -1.70; Re -2.75 2.00 -1.70; Re 0.00 0.96 -4.09"}, "saddle on the terrace": {"energy_over_the_terrace_site_eV": 0.081, "nearest_neighbours_A": "1 Re at 2.57, 1 Re at 2.59", "distance_beyond_the_edge's_row_A": -3.46, "height_over_the_edge's_row_A": 2.23, "most_displaced_atom_of_the_slab": "Re, by 0.08 Å", "adatom's_Bader_charge_e": 0.52, "adatom's_Hirshfeld_moment_muB": 4.26, "cell's_moment_muB": 4.05, "change_in_the_work_function_eV": -0.46, "adatom's_rough_share_of_the_motion_along_the_path": 0.98, "atoms_around_the_adatom_A": "Cr 0.00 0.00 0.00; Re -0.75 1.67 -1.80; Re 0.69 -0.70 -2.40; Re 2.03 1.61 -1.80; Re -2.08 -0.65 -2.36; Re 0.66 3.87 -1.39"}, "site at the brink": {"energy_over_the_terrace_site_eV": 0.077, "nearest_neighbours_A": "2 Re at 2.60, 1 Re at 2.88", "distance_beyond_the_edge's_row_A": -1.88, "height_over_the_edge's_row_A": 2.23, "most_displaced_atom_of_the_slab": "Re, by 0.07 Å", "adatom's_Bader_charge_e": 0.5, "adatom's_Hirshfeld_moment_muB": 4.24, "cell's_moment_muB": 4.02, "change_in_the_work_function_eV": -0.45, "atoms_around_the_adatom_A": "Cr 0.00 0.00 0.00; Re 1.43 0.07 -2.16; Re -1.43 0.07 -2.16; Re 0.00 2.30 -1.73; Re 0.00 -2.20 -2.73; Re -2.75 2.33 -1.75; Re 2.75 2.33 -1.75"}, "saddle of the descent by a hop": {"energy_over_the_terrace_site_eV": 0.525, "nearest_neighbours_A": "2 Re at 2.60", "distance_beyond_the_edge's_row_A": 1.0, "height_over_the_edge's_row_A": 1.95, "most_displaced_atom_of_the_slab": "Re, by 0.05 Å", "adatom's_Bader_charge_e": 0.41, "adatom's_Hirshfeld_moment_muB": 4.45, "cell's_moment_muB": 3.99, "change_in_the_work_function_eV": -0.47, "adatom's_rough_share_of_the_motion_along_the_path": 0.99, "atoms_around_the_adatom_A": "Cr 0.00 0.00 0.00; Re 1.42 -0.55 -2.11; Re -1.42 -0.55 -2.11; Re 0.00 -2.77 -2.59; Re 0.00 0.86 -3.82; Re 4.13 -0.53 -2.12; Re 2.75 -2.79 -2.60; Re -2.75 -2.79 -2.60"}, "site at the step's foot": {"energy_over_the_terrace_site_eV": -0.541, "nearest_neighbours_A": "1 Re at 2.69, 2 Re at 2.79, 2 Re at 2.81", "distance_beyond_the_edge's_row_A": 2.48, "height_over_the_edge's_row_A": 0.11, "most_displaced_atom_of_the_slab": "Re, by 0.12 Å", "adatom's_Bader_charge_e": 0.57, "adatom's_Hirshfeld_moment_muB": 3.98, "cell's_moment_muB": 3.59, "change_in_the_work_function_eV": -0.19, "atoms_around_the_adatom_A": "Cr 0.00 0.00 0.00; Re 0.00 -1.02 -2.50; Re -1.39 1.35 -2.01; Re 1.40 1.35 -2.01; Re -1.39 -2.35 -0.65; Re 1.40 -2.35 -0.66; Re -2.74 -1.00 -2.35; Re 2.75 -1.00 -2.35; Re 0.00 3.63 -1.50"}, "saddle along the step's foot": {"energy_over_the_terrace_site_eV": -0.35, "nearest_neighbours_A": "1 Re at 2.50, 1 Re at 2.52, 2 Re at 2.90", "distance_beyond_the_edge's_row_A": 2.4, "height_over_the_edge's_row_A": 0.14, "most_displaced_atom_of_the_slab": "Re, by 0.11 Å", "adatom's_Bader_charge_e": 0.62, "adatom's_Hirshfeld_moment_muB": 3.81, "cell's_moment_muB": 3.36, "change_in_the_work_function_eV": -0.19, "adatom's_rough_share_of_the_motion_along_the_path": 0.93, "atoms_around_the_adatom_A": "Cr 0.00 0.00 0.00; Re 0.00 -2.41 -0.64; Re 0.00 1.48 -2.04; Re 1.36 -0.91 -2.39; Re -1.37 -0.91 -2.39; Re 2.75 -2.30 -0.67; Re -2.75 -2.30 -0.67; Re 2.74 1.43 -2.05; Re -2.75 1.43 -2.05"}}, "clean_surface": {"work_function_eV": {"r²SCAN+rVV10": 4.77, "PBEsol": 4.76, "RPBE": 4.51}}, "free_atom": {"moment_muB": {"r²SCAN+rVV10": 6.0, "PBEsol": 6.0, "RPBE": 6.0}}, "notes_on_the_results": {"doubts": ["The methods give the adatom unlike spins at its lowest site, with 4.0 μB in r²SCAN+rVV10, 0.0 μB in PBEsol and 3.6 μB in RPBE."]}, "run_times": ["r²SCAN+rVV10 relaxation of a bulk metal in the DFT code (2 atoms): 15 s on 8 vCPUs (AMD EPYC).", "r²SCAN+rVV10 relaxation of a clean slab (108 atoms): 2,513 s on 16 vCPUs (AMD EPYC 9755).", "search for sites and paths on the learned potential PET-OMat-S v1.0.0 (109 atoms): 262 s on 8 vCPUs (Intel Xeon).", "r²SCAN+rVV10 single points that steer the search in the DFT code, 14 runs (109 atoms): 18 to 49 s each on one H100.", "search for sites and paths on the learned potential PET-OMat-S v1.0.0, corrected to the DFT points so far, 2 runs (109 atoms): 963 to 9,501 s each on 8 vCPUs (AMD EPYC, Intel Xeon).", "search for sites and paths on the learned potential PET-OMat-S v1.0.0, corrected to the DFT points so far, 2 runs (109 atoms): 269 to 7,228 s each on 16 vCPUs (AMD EPYC, Intel Xeon).", "r²SCAN+rVV10 points that settle a minimum, and its search for lower states, in the DFT code, 11 runs (109 atoms): 64 to 326 s each on one H100.", "r²SCAN+rVV10 points that settle a saddle, and its search for lower states, in the DFT code, 10 runs (109 atoms): 80 to 534 s each on one H100.", "search for sites and paths on the learned potential PET-OMAD-S v1.0.0, corrected to the DFT points so far (109 atoms): 330 s on 16 vCPUs (Intel Xeon).", "search for sites and paths on the learned potential PET-OMAD-S v1.0.0, corrected to the DFT points so far, 4 runs (109 atoms): 198 to 844 s each on 8 vCPUs (AMD EPYC).", "r²SCAN+rVV10 single point of a clean slab, with the search for lower states, in the DFT code (108 atoms): 49 s on one H100.", "r²SCAN+rVV10 states of a free atom in the DFT code (1 atoms): 31 s on 8 vCPUs (AMD EPYC).", "r²SCAN+rVV10 single points for the adatom's vibrations in the DFT code, 6 runs (109 atoms): 63 to 73 s each on one H100.", "PBEsol relaxation of a bulk metal in the DFT code (2 atoms): 9 s on 8 vCPUs (AMD EPYC).", "PBEsol relaxation of a clean slab, 2 runs (108 atoms): 116 to 790 s each on 16 vCPUs (AMD EPYC, AMD EPYC 9755).", "PBEsol single point of a clean slab, with the search for lower states, in the DFT code (108 atoms): 512 s on 16 vCPUs (AMD EPYC).", "PBEsol states of a free atom in the DFT code (1 atoms): 10 s on 8 vCPUs (AMD EPYC).", "PBEsol points that settle a minimum, and its search for lower states, in the DFT code, 3 runs (109 atoms): 89 to 117 s each on one H100.", "PBEsol points that settle a saddle, and its search for lower states, in the DFT code, 5 runs (109 atoms): 76 to 651 s each on one H100.", "PBEsol single points that steer the search in the DFT code, 2 runs (109 atoms): 20 to 30 s each on one H100.", "RPBE relaxation of a bulk metal in the DFT code (2 atoms): 8 s on 8 vCPUs (AMD EPYC).", "RPBE relaxation of a clean slab, 2 runs (108 atoms): 121 to 845 s each on 16 vCPUs (AMD EPYC, AMD EPYC 9755).", "RPBE single point of a clean slab, with the search for lower states, in the DFT code (108 atoms): 647 s on 16 vCPUs (AMD EPYC).", "RPBE states of a free atom in the DFT code (1 atoms): 10 s on 8 vCPUs (AMD EPYC).", "RPBE points that settle a minimum, and its search for lower states, in the DFT code, 3 runs (109 atoms): 68 to 81 s each on one H100.", "RPBE points that settle a saddle, and its search for lower states, in the DFT code, 3 runs (109 atoms): 71 to 161 s each on one H100."]}